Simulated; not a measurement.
{"what": "Modifying a surface, as before an etch: O replaced by 2 Cl, on bare rutile SnO₂(110)", "coverage": "2 exchanges in the cell, which is 1.6 per nm², or 1/3 for each (1×1) cell of the unreconstructed face", "series": "The coverage changes, through 1, 2, 3, 4, 6 and 9 in the cell.", "method": "Plane-wave PAW DFT in our DFT code, with a smooth cutoff centred on 570 eV, a Γ-centred 2×2 mesh, a dipole correction, and Gaussian smearing of 0.02 eV, extrapolated to zero. Slabs and gases were relaxed in r²SCAN+rVV10. RPBE, rev-vdW-DF2 and HSE06 are single points on the r²SCAN+rVV10 structures and lattice, and of those only rev-vdW-DF2 has dispersion. The cell keeps the untreated lattice, so a modified layer can be strained. Energies have no zero-point, thermal or spin–orbit terms, and none is a barrier. Each slab's energy had a search for lower electronic states, spin-polarised ones included (a lighter one in HSE06). Each gas is the lowest of a few shapes, in each functional's own lowest spin, which needn't be the measured ground state.", "starting_surface": "Sn₄₈O₉₆, over 128.8 Å². The slab was cut from the bulk crystal, with 4 trilayers, of which the lowest 2 are held. Its back is bare and relaxed. Binding on this face changes with the number of layers. On the bare slab, split water is bound about 0.1 eV (6%) more weakly than with five or six.", "search": "Basin hopping with short anneals, on the learned potentials PET-MAD-XS and PET-MAD-S (1.6), which have no spin, tried 7,067 structures, with the added atoms on the surface, in its bonds and beneath it. The lowest structures with other added elements were also tried here, first on a learned potential. The surface's own atoms could move, but none was added or lost beyond the exchange, which fixes only the net composition. A structure didn't count if a molecule had come off, if two like added atoms had bonded, if one lay among the held atoms, or if it stood over 6 Å above the starting top. DFT calculated 15 of them and relaxed 11, with PET-MAD-S choosing the optimiser's steps. The lowest in this cell needn't be the real surface's form, nor one that it can reach.", "known_errors": "This surface's values haven't been checked against measurements. On elemental metals, r²SCAN+rVV10 overbound 14 measured adatoms by a mean 12% of their bonds (0.41 eV), and RPBE erred by 5%. Against nine measured enthalpies of reactions among main-group gases, the bare electronic energies were off by a mean 2% (0.16 eV) in r²SCAN+rVV10, 8% in RPBE, 5% in rev-vdW-DF2 and 2% in HSE06. Against four of tungsten's fluorides, which also lack spin–orbit coupling, r²SCAN+rVV10 overbound by a mean 7% (0.9 eV). Removal energies haven't been checked against measurements, and aren't etch rates. They can jump by several eV between coverages, with how well the hole heals. Of about 1,600 whose remaining atoms another calculation also reached, a fifth were over 10% lower with the rest in its lowest known form. RPBE's removal energies can be far below the others'. In one test each on Si, TiN and HfO₂, relaxing the slabs in RPBE at its own volume raised them by 1, 5 and 19% (up to 0.65 eV), which closed under a fifth of that difference. A second search, twice as hard and from another seed, ended over 0.05 eV a cell above or below the first in 3 of 78 plain overlayers, and in 33 of 76 rebuilt layers. Those 33 differed by a median 3% of the mean reaction energy (0.04 eV), and four by over 10%. On the same structures and one k-point, VASP differed from our DFT code by a mean 0.7% in both 173 reaction energies (0.01 eV) and 100 removal energies (0.03 eV).", "lowest_structure_in_r²SCAN+rVV10": "The added atoms lie on the surface, and break none of its back bonds.", "reaction_energies_eV (negative is downhill)": [{"reaction": "O(surface) + 2 HCl(g) → 2 Cl(surface) + H₂O(g)", "mean_from_the_starting_surface": {"r²SCAN+rVV10": -2.36, "RPBE": -1.33, "rev-vdW-DF2": -2.01, "HSE06": -2.04}, "methods_on_its_sign": "they agree", "mean_from_1_to_2_in_the_cell": {"r²SCAN+rVV10": -2.38, "RPBE": -1.3, "rev-vdW-DF2": -2.03, "HSE06": -2.07}}, {"reaction": "O(surface) + Cl₂(g) → 2 Cl(surface) + 1/2 O₂(g)", "mean_from_the_starting_surface": {"r²SCAN+rVV10": -1.79, "RPBE": -0.78, "rev-vdW-DF2": -1.31, "HSE06": -1.39}, "methods_on_its_sign": "they agree"}], "the_modified_layer": {"about": "All in r²SCAN+rVV10, as means over each group. For the surface's own atoms, two numbers are the values before and after the modification. Bonds are judged by distance. A back bond joins two of the starting surface's atoms, other than H and terminal groups, and counts as broken once it's 25% longer or another atom has gone into it. ICOHP (more negative for a stronger covalent bond, and not a bond energy) and the bond order ICOBI come from our DFT code's own, still provisional projection, and compare only between bonds of the same elements. Bader's charges are left out where their basins are in doubt. Löwdin's depend on the projection, and show only trends.", "added_atoms": [{"atoms": "2 Cl, bonded to 2 Sn", "height_over_those_Å": 1.81, "Bader_charge_e": -0.55, "Löwdin_charge_e": -0.17, "Cl–Sn": {"length_Å": 2.487, "ICOHP_eV": -3.84, "ICOBI": 0.49}}, {"atoms": "2 Cl, bonded to 1 Sn", "height_over_those_Å": 2.35, "Bader_charge_e": -0.59, "Löwdin_charge_e": -0.34, "Cl–Sn": {"length_Å": 2.354, "ICOHP_eV": -5.54, "ICOBI": 0.74}}], "lowest_and_highest_added_atom_over_the_starting_top_Å": [0.5, 1.0], "mean_distance_to_the_nearest_like_added_atom_Å": {"Cl": 3.39}, "the_surface's_atoms": [{"atoms": "6 Sn, bonded to 1 Cl of the added atoms", "rise_Å": -0.02, "Bader_charge_e": [2.55, 2.53], "change_of_Löwdin_charge_e": -0.1, "back_bonds_an_atom": {"before": 5.7, "kept": 5.0, "lost_in_the_exchange": 0.7}, "kept_back_bonds": {"to": "O", "length_Å": [2.081, 2.069], "ICOHP_eV": [-4.54, -4.61], "ICOBI": [0.497, 0.493]}}], "broken_back_bonds_in_the_cell": 0}, "levels_eV": {"about": "The edges are the highest filled and lowest empty levels on the mesh, from the vacuum over the top face. The whole slab's are often states of its untreated back, so the upper half's take only levels with a third or more of their weight above about the starting slab's middle, and can jump by 1 eV or more as a level crosses that share. They are a thin slab's, which may be surface states, and aren't the bulk's ionisation energy or electron affinity.", "edges": {"r²SCAN+rVV10": {"before": {"whole_slab": [-7.85, -6.41], "upper_half": [-7.85, -6.41]}, "after": {"whole_slab": [-7.92, -6.62], "upper_half": [-7.92, -6.04]}}, "HSE06": {"before": {"whole_slab": [-8.66, -6.23], "upper_half": [-8.66, -6.23]}, "after": {"whole_slab": [-8.56, -6.42], "upper_half": [-8.56, -5.8]}}}, "rise_of_the_vacuum_level_over_the_held_atoms'_potential": {"r²SCAN+rVV10": 0.28, "RPBE": 0.33, "rev-vdW-DF2": 0.27, "HSE06": 0.27}}, "other_structures": {"others_that_r²SCAN+rVV10_relaxed_to_within_0.01_to_0.2_eV_a_cell": 3}, "structure": {"about": "Relaxed in r²SCAN+rVV10, in Cartesian Å, and without its 102 deepest atoms.", "cell": [[11.709, 0.0, 0.0], [4.018, 10.997, 0.0], [0.0, 0.0, 32.0]], "added": ["Cl 5.94 8.25 15.88", "Cl 9.78 2.75 15.88", "Cl 7.86 5.50 15.39", "Cl 11.71 0.00 15.39"], "others": ["O 10.48 7.33 14.87", "O 2.61 1.83 14.87", "O 5.25 3.67 14.87", "O 13.11 9.17 14.87", "Sn 11.79 8.25 13.74", "Sn 3.93 2.75 13.74", "O 2.72 4.47 13.59", "O 10.59 9.97 13.59", "O 13.00 6.52 13.59", "O 5.14 1.03 13.59", "Sn 1.40 0.98 13.58", "Sn 9.26 6.48 13.58", "Sn 6.46 4.52 13.58", "Sn 14.32 10.02 13.58", "Sn 5.94 8.25 13.53", "Sn 9.78 2.75 13.53", "O 11.87 2.64 13.46", "O 8.03 8.14 13.46", "O 10.40 4.75 13.46", "O 6.56 10.25 13.46", "O 5.32 6.25 13.46", "O 3.85 8.35 13.46", "O 9.17 0.75 13.46", "O 7.70 2.86 13.46", "Sn 7.15 0.91 13.29", "Sn 3.31 6.41 13.29", "Sn 12.41 4.59 13.29", "Sn 8.57 10.09 13.29", "O 11.71 0.00 12.36", "O 7.86 5.50 12.36", "O 2.68 1.88 12.22", "O 10.54 7.37 12.22", "O 5.18 3.62 12.22", "O 13.04 9.12 12.22", "O 9.78 2.75 11.43", "O 5.94 8.25 11.43", "O 12.43 4.60 11.30", "O 3.29 6.39 11.30", "O 8.59 10.10 11.30", "O 7.13 0.90 11.30"]}, "beyond_DFT": {"method": "The RPA is exact exchange and the random-phase approximation's correlation on PBEsol's orbitals, in our DFT code, as single points without spin on the r²SCAN+rVV10 structures, and rSE adds renormalised single excitations. The slabs have one shifted k-point, or 2×2 where that needed a large correction, and 10 Å or more of vacuum, and the response a cutoff of 200 eV, with our DFT code's own corrections for the mesh and that cutoff. A 2×2 mesh moved three such energies by at most 2%, and six with large corrections by 1 to 22% (about 0.02 eV at most). 400 eV moved three on Si(100) by about 1%. These values haven't been checked against measurements.", "k_mesh": "1×1", "reaction": "O(surface) + 2 HCl(g) → 2 Cl(surface) + H₂O(g)", "mean_from_the_starting_surface_eV": {"RPA": -2.13, "RPA+rSE": -1.92}}, "run_times": ["r²SCAN+rVV10 relaxation of the starting surface in our DFT code, with other functionals' single points (144 atoms): 1,096 s on 16 vCPUs (AMD EPYC).", "r²SCAN+rVV10 relaxations of a gas in our DFT code, with other functionals' single points, 4 runs (2 to 3 atoms): 93 to 800 s each on 8 vCPUs (AMD EPYC).", "relaxations with the treatment undone, on the learned potential PET-MAD-S (1.6): 109 s on 16 vCPUs (Intel Xeon).", "HSE06 single points in our DFT code, from r²SCAN+rVV10's states, 2 runs (144 to 146 atoms): 1,279 to 2,772 s each on 32 vCPUs (AMD EPYC 9755, Intel Xeon).", "basin hopping on the learned potentials PET-MAD-XS and PET-MAD-S (1.6), 2 runs (146 atoms): 1,416 to 1,515 s each on 16 vCPUs (AMD EPYC).", "r²SCAN+rVV10 relaxations of a coverage's candidates in our DFT code, with other functionals' single points (146 atoms): 5,369 s on 16 vCPUs (Intel Xeon Platinum 8488C).", "relaxations with a learned potential, and not DFT (146 atoms): 1 s on one shared H100.", "a look for atoms to remove, on the learned potential PET-MAD-S (1.6): 2 s on 16 vCPUs (AMD EPYC).", "the RPA on PBEsol's orbitals, in our DFT code, 4 runs (2 to 146 atoms): 12 to 79 s each on one H100."]}